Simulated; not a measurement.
{"formula": "C5H9N2O8Yb", "space_group": "C222_1", "property": "band gap and magnetic moments under pressure", "method": {"name": "r²SCAN+rVV10, from cells of slightly less and more volume with the shape and atoms relaxed, at 0 K", "program": "dft", "known_error": "In our tests of r²SCAN on nine mostly stiff crystals without moments, the gap's dE/d ln V was on average 1.0 eV from the measured one and its dE/dP 7 meV per GPa, though a soft crystal's error per GPa can be many times that, and those tests say nothing of a magnet's slopes."}, "notes": ["The slopes leave out spin–orbit coupling, which can change them.", "The remaining notes are on the crystal's structure and ground state.", "r²SCAN binds trivalent Yb too weakly, by about 0.6 eV for each Yb atom beyond its usual error, and divalent YbCl₂ by 0.4, in our tests against measurement. It also puts Yb's filled 4f levels too high, which narrows the gap of a compound of divalent Yb or closes it.", "Beside the open 4f shell of trivalent Ce, Eu or Yb, the gap in r²SCAN+rVV10 usually opens at the 4f levels, and was 4 to 8 times too narrow in our tests on five oxides.", "With spin–orbit coupling a gap in r²SCAN+rVV10 is usually too narrow, so it needn't be nearer the real one than the gap without.", "r²SCAN+rVV10 can choose the wrong magnetic order, or give one to a crystal that really has none."], "caution": "The crystal's structure or ground state is in some doubt; see the notes after the results.", "values": {"gap_slope_with_pressure_meV_per_GPa": 29.7, "gap_slope_with_log_volume_eV": -1.33, "least_direct_gap_slope_with_log_volume_eV": -1.26, "log_moment_slope_with_log_volume": null, "hydrostatic_bulk_modulus_GPa": 44.9}, "structure": {"cell": {"a": 6.578, "b": 18.173, "c": 8.327}, "sites": [["N", "8c", 0.1419, 0.0594, 0.1671], ["H", "4a", 0.7468, 0, 0], ["H", "4b", 0, 0.1526, 0.25], ["H", "4b", 0, 0.8092, 0.25], ["H", "8c", 0.1609, 0.0037, 0.1729], ["H", "8c", 0.215, 0.2105, 0.4419], ["H", "8c", 0.2396, 0.0908, 0.101], ["Yb", "4b", 0, 0.3565, 0.25], ["C", "4a", 0.579, 0, 0], ["C", "4b", 0, 0.0927, 0.25], ["C", "4b", 0, 0.8698, 0.25], ["C", "8c", 0.2372, 0.2569, 0.5259], ["O", "8c", 0.0126, 0.4502, 0.4256], ["O", "8c", 0.1658, 0.0979, 0.7251], ["O", "8c", 0.1729, 0.3189, 0.4838], ["O", "8c", 0.1741, 0.2554, 0.1567]], "relaxed_in": "r²SCAN+rVV10", "starting_structure": "a measured one from the Crystallography Open Database"}, "ground_state": {"method": "r²SCAN+rVV10", "program": "dft", "energy_above_hull_meV_per_atom": 122, "band_gap_eV": 1.06, "band_gap_with_spin_orbit_eV": 0.8, "magnetic_order": "ferromagnetic", "kind_of_order_is_decided_in_this_method": false}, "notes_on_the_results": {"notes": ["With 2% less and more volume (steps of 0.02 in ln V), and the shape and atoms relaxed, in the same magnetic order, the pressure changes by +0.93 and −0.87 GPa, which is a bulk modulus of 44.9 GPa. Each 1% of volume changes a by 0.30%, b by −0.01% and c by 0.71%.", "The r²SCAN+rVV10 gap changes by +23 meV when squeezed and by −30 meV when stretched, so dE/d ln V is −1.33 eV and dE/dP is 29.7 meV per GPa.", "The least direct gap changes by +23 meV when squeezed and by −27 meV when stretched, so its dE/d ln V is −1.26 eV and its dE/dP is 28.1 meV per GPa.", "The moments are too weak for a slope, at 0.042 μB per atom. From the squeezed cell to the stretched one, the integral of the spin density's size is 0.042, 0.042 and 0.042 μB per atom.", "The remaining notes are on the crystal's structure and ground state.", "The magnetic order is undecided, since the lowest states are too close to rank with confidence."]}, "run_times": {"this_property": ["r²SCAN+rVV10 relaxation in a fixed cell, 6 runs (50 atoms, 72 k-points, spin-polarised): from 3.4 min (1 step) to 14 min (11 steps) on 16 vCPUs (AMD EPYC), summing to 56 min.", "r²SCAN+rVV10 single point with band energies, 3 runs (50 atoms, 72 k-points, bands at 21 k-points, spin-polarised): 55 to 70 s each on 16 vCPUs (AMD EPYC), summing to 3.2 min.", "Together these used 16 vCPU-hours."]}}